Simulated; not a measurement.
{"material": "Fm-3m HoAs(100) on Pmn2₁ WTe₂(001)", "family": "joints between two conductors", "design": {"substrate": "WTe2", "film": "HoAs", "fit": 1}, "method": "One abrupt interface between two stoichiometric slabs in vacuum, at 0 K, with the film strained to the substrate. Indices are on the axes of each space group's standard setting. Each crystal was relaxed beforehand in r²SCAN+rVV10 in VASP. The learned potential PET-MAD ranked its faces and endings, and with D3 chose the arrangement, and but for magnetic metals and some other magnets set the film's thinning and inner displacements and each slab's far face, which DFT holds as they are. r²SCAN+rVV10 in our DFT code (PAW, 480 eV, dipole correction) relaxed up to 6 Å on each side of the interface, and the same atoms of each slab alone, for up to three pairs of endings. The values are those of the pair with the highest work of separation less the cost of its two cuts, which is the potential's less what the bare slabs gain in DFT.", "check_against_measurements": {"summary": "The works were compared with published values for 30 pairs. The 6 pairs of solid elements, whose values rest on estimated surface energies, were 0.27 J/m² off (root mean square), but the 24 of a metal on a carbide, nitride or boride, mostly measured as liquid drops and then raised by 28% (the median by which the solid metals' calculated surface energies exceed their liquids' measured surface tensions), were 1.3 J/m² too high on average, and their differences hardly beat predicting none (1.15 against 1.26 J/m²). The work functions of 41 faces, nearly all of elements, were 0.31 eV off, and 0.11 eV too low on average. Works between other compounds, and the distance, are unchecked. About a fifth of the library was added after this comparison: most of its magnets, ordered alloys and semimetals, every crystal of over 24 atoms, and those with Pr, Nd or a noble gas.", "properties": {"work of separation": {"bar": "missed, with an error in a change of 1.18 J/m², against a bar of 0.45 and 1.44 for predicting no change", "least_change_taken_as_resolved": "1.45 J/m²"}, "contact potential": {"bar": "missed, with an error in a change of 0.41 eV, against a bar of 0.30 and 0.82 for predicting no change", "least_change_taken_as_resolved": "0.45 eV"}}}, "known_limit": "Where our DFT code holds a lanthanide's 4f shell in the core, it uses pslibrary's PAW files with an added f projector. That projector was set by agreement with VASP, so a repeat in VASP isn't wholly independent.", "warnings": ["The 4f electrons of Ho are held in the core, as for a trivalent atom, by pslibrary's PAW files with an added f projector that was set by agreement with VASP.", "Nothing tests how far the two crystals would react in time, or whether this interface could be grown. Other faces, endings or oxygen contents can give very different values."], "caution": "Some of these results are doubtful; see the notes after them.", "substrate": {"formula": "WTe2", "space_group": "Pmn2_1", "lattice_lengths_A": [3.497, 6.279, 14.387], "face": "(001)", "cells_in_the_ending": 1, "outer_planes_before_relaxing": "Te, Te at 0.6 Å, W₂ at 2.1 Å", "on_the_relaxed_bare_face": "each element's outermost atom lies at a depth of 0.0 Å for Te and 2.0 Å for W", "bare_work_function_eV": 4.65}, "film": {"formula": "HoAs", "space_group": "Fm-3m", "lattice_lengths_A": [5.763, 5.763, 5.763], "face": "(100)", "cells_in_the_ending": 1, "outer_planes_before_relaxing": "HoAs, HoAs at 2.9 Å", "on_the_relaxed_bare_face": "each element's outermost atom lies at a depth of 0.0 Å for As and 0.2 Å for Ho", "note": "The lattice lengths are the unstrained crystal's, and the bare levels the strained film's.", "bare_work_function_eV": 4.03}, "fit": "9 cells of HoAs(100) on 7 of WTe₂(001), with [011] along [3-10], in 153.7 Å² and 156 atoms; the film is strained by +4.4% and −1.5% in the plane and −0.1% along its normal", "values": {"work_of_separation_J_per_m2": 0.4, "shortest_distance_across_A": 3.29, "contact_potential_eV": -0.63}, "standard_errors": {}, "definitions": {"work_of_separation_J_per_m2": "The energy to part the interface into two relaxed slabs, with the film still strained.", "shortest_distance_across_A": "The shortest distance between an atom of the substrate and one of the film.", "contact_potential_eV": "The film's work function less the substrate's, on the bare faces that join."}, "search": ["the learned potential PET-MAD, with D3's dispersion, relaxed 32 placings, and has a work of separation of 0.56 J/m² for this one", "WTe₂ ends, before relaxing and in one cell of its face, in Te, Te at 0.6 Å, W₂ at 2.1 Å", "HoAs ends, before relaxing and in one cell of its face, in HoAs, HoAs at 2.9 Å", "the potential has no spin, and was given Y in place of Ho"], "other_endings": [], "bonding": "shortest distance across 3.29 Å (Ho–Te, the film's atom first); contacts within 1.17 times their covalent radii and 0.7 Å of both atoms' shortest: Ho–Te 5.2 per nm² at 3.29–3.86 Å", "structure": {"cell_A": [[-10.49, 6.279, 0.0], [-3.497, -12.559, 0.0], [0.0, 0.0, 38.4]], "symbols": "Te Te W W Te Te Te Te W W Te Te Te Te W W Te Te Te Te W W Te Te Te Te W W Te Te Te Te W W Te Te Te Te W W Te Te Te Te W W Te Te Te Te W W Te Te Te Te W W Te Te Te Te W W Te Te Te Te W W Te Te Te Te W W Te Te Te Te W W Te Te Ho As Ho As Ho As Ho As Ho As Ho As Ho As Ho As Ho As Ho As Ho As Ho As Ho As Ho As Ho As Ho As Ho As Ho As Ho As Ho As Ho As Ho As Ho As Ho As Ho As Ho As Ho As Ho As Ho As Ho As Ho As Ho As Ho As Ho As Ho As Ho As", "substrate_atoms": 84, "positions_from_the_learned_potential_A": [[-8.73, -4.4, 7.62], [-10.49, -1.29, 8.23], [-10.48, -3.77, 9.6], [-8.74, -6.01, 9.81], [-8.75, -2.22, 11.16], [-10.49, -5.38, 11.79], [-10.48, -1.81, 14.92], [-8.74, -4.83, 15.42], [-8.63, -2.36, 16.83], [-10.6, -0.13, 17.01], [-10.45, -3.88, 18.4], [-8.73, -0.66, 18.9], [-8.73, 1.88, 7.62], [-10.49, 4.99, 8.23], [-10.48, 2.51, 9.6], [-8.74, 0.27, 9.81], [-8.75, 4.06, 11.16], [-10.49, 0.9, 11.79], [-10.45, 4.54, 14.73], [-8.77, 1.39, 15.5], [-8.86, 3.89, 16.81], [-0.12, -0.12, 16.89], [-10.56, 2.35, 18.41], [-12.29, -6.95, 18.86], [-5.24, -4.4, 7.62], [-6.99, -1.29, 8.23], [-6.99, -3.77, 9.6], [-5.25, -6.01, 9.81], [-5.25, -2.22, 11.16], [-6.99, -5.38, 11.79], [-7.01, -1.72, 14.78], [-5.29, -4.92, 15.41], [-5.32, -2.44, 16.74], [-6.9, -0.11, 16.95], [-7.0, -3.97, 18.41], [-5.19, -0.84, 18.9], [-5.24, 1.88, 7.62], [-10.49, -7.57, 8.23], [-6.99, 2.51, 9.6], [-5.25, 0.27, 9.81], [-8.75, -8.5, 11.16], [-6.99, 0.9, 11.79], [-10.49, -8.06, 14.93], [-5.21, 1.41, 15.35], [-8.62, -8.7, 16.79], [-10.36, -6.4, 17.03], [-6.97, 2.37, 18.32], [-8.71, -7.17, 19.0], [-1.74, -4.4, 7.62], [-3.49, -1.29, 8.23], [-3.49, -3.77, 9.6], [-1.75, -6.01, 9.81], [-1.75, -2.22, 11.16], [-3.5, -5.38, 11.79], [-3.52, -1.84, 14.78], [-1.68, -4.89, 15.29], [-1.68, -2.41, 16.67], [-3.51, -0.17, 16.89], [-3.46, -3.95, 18.17], [-1.8, -0.85, 18.84], [-5.24, -10.68, 7.62], [-6.99, -7.57, 8.23], [-6.99, -10.05, 9.6], [-1.75, 0.27, 9.81], [-5.25, -8.5, 11.16], [-3.5, 0.9, 11.79], [-7.0, -7.99, 14.75], [-5.29, -11.15, 15.31], [-5.26, -8.67, 16.69], [-7.11, -6.41, 16.96], [-6.93, -10.25, 18.33], [-5.18, -6.98, 18.75], [-12.23, -4.4, 7.62], [-3.49, -7.57, 8.23], [-3.49, -10.05, 9.6], [-12.24, -6.01, 9.81], [-12.24, -2.22, 11.16], [-3.5, -11.66, 11.79], [-3.48, -8.1, 14.73], [-12.22, -4.92, 15.48], [-12.34, -2.44, 16.8], [-3.36, -6.41, 16.83], [-3.6, -10.24, 18.32], [-12.31, -0.82, 18.95], [-3.67, -4.21, 30.63], [-4.25, -1.42, 30.78], [-4.25, -1.42, 27.85], [-3.67, -4.21, 27.82], [-3.66, -4.21, 24.9], [-4.25, -1.42, 24.94], [-4.26, -1.42, 22.08], [-3.67, -4.21, 21.99], [-6.0, -7.7, 30.63], [-6.58, -4.91, 30.78], [-6.58, -4.91, 27.85], [-6.0, -7.7, 27.82], [-6.01, -7.7, 24.93], [-6.58, -4.9, 24.92], [-6.6, -4.89, 22.0], [-6.05, -7.71, 22.09], [-4.84, 1.37, 30.63], [-8.91, -8.4, 30.78], [-8.91, -8.4, 27.85], [-4.83, 1.37, 27.82], [-4.83, 1.38, 24.91], [-8.92, -8.39, 24.95], [-8.93, -8.4, 22.06], [-4.84, 1.37, 22.03], [-10.66, -0.02, 30.63], [-11.24, 2.77, 30.78], [-11.24, 2.77, 27.85], [-10.66, -0.02, 27.82], [-10.66, -0.02, 24.92], [-11.25, 2.77, 24.93], [-11.22, 2.77, 22.0], [-10.65, -0.01, 22.09], [-12.99, -3.51, 30.63], [-3.08, -7.0, 30.78], [-3.08, -7.0, 27.85], [-12.99, -3.51, 27.82], [-12.99, -3.5, 24.91], [-3.09, -6.99, 24.93], [-3.09, -7.0, 22.06], [-12.99, -3.51, 22.03], [-1.34, -0.72, 30.63], [-5.42, -10.49, 30.78], [-5.41, -10.49, 27.85], [-1.34, -0.72, 27.82], [-1.33, -0.72, 24.96], [-5.42, -10.48, 24.93], [-5.43, -10.48, 22.03], [-1.29, -0.7, 22.16], [-7.17, -2.12, 30.63], [-7.75, 0.67, 30.78], [-7.74, 0.67, 27.85], [-7.16, -2.12, 27.82], [-7.17, -2.12, 24.91], [-7.74, 0.68, 24.93], [-7.75, 0.68, 22.04], [-7.16, -2.11, 22.06], [-9.5, -5.6, 30.63], [-10.08, -2.81, 30.78], [-10.07, -2.82, 27.85], [-9.5, -5.6, 27.82], [-9.49, -5.59, 24.92], [-10.08, -2.81, 24.92], [-10.1, -2.82, 21.99], [-9.51, -5.58, 22.07], [-8.33, 3.47, 30.63], [-12.41, -6.3, 30.78], [-12.41, -6.3, 27.85], [-8.33, 3.47, 27.82], [-8.33, 3.46, 24.92], [-12.4, -6.3, 24.96], [-12.41, -6.3, 22.11], [-8.33, 3.47, 22.05]], "relaxed_positions_A": [[-8.73, -4.4, 7.62], [-10.49, -1.29, 8.23], [-10.48, -3.77, 9.6], [-8.74, -6.01, 9.81], [-8.75, -2.22, 11.16], [-10.49, -5.38, 11.79], [-10.46, -1.86, 14.91], [-8.75, -4.93, 15.51], [-8.7, -2.46, 16.89], [-10.5, -0.22, 17.07], [-10.49, -3.98, 18.47], [-8.73, -0.78, 19.04], [-8.73, 1.88, 7.62], [-10.49, 4.99, 8.23], [-10.48, 2.51, 9.6], [-8.74, 0.27, 9.81], [-8.75, 4.06, 11.16], [-10.49, 0.9, 11.79], [-10.43, 4.41, 14.81], [-8.74, 1.34, 15.51], [-8.73, 3.81, 16.87], [0.02, -0.22, 16.97], [-10.53, 2.28, 18.42], [-12.27, -7.06, 19.01], [-5.24, -4.4, 7.62], [-6.99, -1.29, 8.23], [-6.99, -3.77, 9.6], [-5.25, -6.01, 9.81], [-5.25, -2.22, 11.16], [-6.99, -5.38, 11.79], [-7.02, -1.86, 14.86], [-5.26, -4.97, 15.39], [-5.22, -2.49, 16.76], [-6.98, -0.25, 17.04], [-6.94, -4.07, 18.41], [-5.17, -0.9, 18.95], [-5.24, 1.88, 7.62], [-10.49, -7.57, 8.23], [-6.99, 2.51, 9.6], [-5.25, 0.27, 9.81], [-8.75, -8.5, 11.16], [-6.99, 0.9, 11.79], [-10.5, -8.11, 14.88], [-5.27, 1.33, 15.43], [-8.73, -8.76, 16.8], [-10.49, -6.5, 17.08], [-6.96, 2.24, 18.4], [-8.71, -7.2, 19.0], [-1.74, -4.4, 7.62], [-3.49, -1.29, 8.23], [-3.49, -3.77, 9.6], [-1.75, -6.01, 9.81], [-1.75, -2.22, 11.16], [-3.5, -5.38, 11.79], [-3.51, -1.89, 14.74], [-1.69, -4.97, 15.4], [-1.74, -2.46, 16.71], [-3.51, -0.24, 16.91], [-3.47, -4.04, 18.26], [-1.78, -0.85, 18.86], [-5.24, -10.68, 7.62], [-6.99, -7.57, 8.23], [-6.99, -10.05, 9.6], [-1.75, 0.27, 9.81], [-5.25, -8.5, 11.16], [-3.5, 0.9, 11.79], [-7.0, -8.13, 14.8], [-5.23, -11.24, 15.37], [-5.21, -8.75, 16.73], [-6.99, -6.53, 17.01], [-6.94, -10.34, 18.31], [-5.18, -7.11, 18.9], [-12.23, -4.4, 7.62], [-3.49, -7.57, 8.23], [-3.49, -10.05, 9.6], [-12.24, -6.01, 9.81], [-12.24, -2.22, 11.16], [-3.5, -11.66, 11.79], [-3.45, -8.18, 14.77], [-12.2, -4.94, 15.47], [-12.25, -2.47, 16.83], [-3.47, -6.51, 16.91], [-3.54, -10.32, 18.33], [-12.3, -0.82, 18.98], [-3.7, -4.22, 30.65], [-4.28, -1.43, 30.8], [-4.27, -1.43, 27.86], [-3.7, -4.22, 27.83], [-3.69, -4.22, 24.96], [-4.28, -1.43, 25.0], [-4.3, -1.43, 22.19], [-3.7, -4.22, 22.05], [-6.03, -7.71, 30.65], [-6.61, -4.91, 30.8], [-6.6, -4.92, 27.86], [-6.03, -7.71, 27.83], [-6.03, -7.71, 24.98], [-6.6, -4.91, 24.99], [-6.61, -4.89, 22.16], [-6.08, -7.72, 22.14], [-4.86, 1.36, 30.65], [-8.94, -8.4, 30.8], [-8.94, -8.4, 27.86], [-4.86, 1.36, 27.83], [-4.86, 1.36, 24.96], [-8.95, -8.4, 25.01], [-8.94, -8.4, 22.18], [-4.87, 1.37, 22.08], [-10.69, -0.03, 30.65], [-11.27, 2.76, 30.8], [-11.27, 2.76, 27.86], [-10.69, -0.03, 27.83], [-10.69, -0.03, 24.97], [-11.27, 2.75, 24.99], [-11.24, 2.75, 22.14], [-10.68, -0.03, 22.13], [-13.02, -3.52, 30.65], [-3.11, -7.01, 30.8], [-3.11, -7.01, 27.86], [-13.02, -3.52, 27.83], [-13.02, -3.52, 24.97], [-3.11, -7.01, 24.99], [-3.1, -7.01, 22.17], [-13.02, -3.52, 22.08], [-1.37, -0.73, 30.65], [-5.44, -10.5, 30.8], [-5.44, -10.5, 27.86], [-1.36, -0.73, 27.83], [-1.36, -0.73, 25.0], [-5.44, -10.5, 25.0], [-5.45, -10.49, 22.18], [-1.32, -0.72, 22.17], [-7.19, -2.12, 30.65], [-7.77, 0.67, 30.8], [-7.77, 0.67, 27.86], [-7.19, -2.12, 27.83], [-7.2, -2.12, 24.97], [-7.77, 0.67, 25.0], [-7.78, 0.67, 22.18], [-7.19, -2.12, 22.11], [-9.52, -5.61, 30.65], [-10.1, -2.82, 30.8], [-10.1, -2.82, 27.86], [-9.52, -5.61, 27.83], [-9.52, -5.61, 24.97], [-10.11, -2.82, 24.99], [-10.13, -2.85, 22.15], [-9.54, -5.6, 22.11], [-8.36, 3.46, 30.65], [-12.44, -6.31, 30.8], [-12.43, -6.31, 27.86], [-8.36, 3.46, 27.83], [-8.36, 3.46, 24.97], [-12.43, -6.31, 25.02], [-12.44, -6.32, 22.22], [-8.35, 3.44, 22.1]], "largest_force_eV_per_A": 0.072}, "notes_on_the_results": {"warnings": ["WTe₂ has few states at its Fermi level, which its faces, strain or doping can therefore move, and it's calculated without spin–orbit coupling.", "HoAs has few states at its Fermi level, which its faces, strain or doping can therefore move, and it's calculated without spin–orbit coupling."]}, "run_times": ["structure search with the learned potential PET-MAD and D3 (156 atoms): 196 s on 16 vCPUs (AMD EPYC).", "r²SCAN+rVV10 relaxation of a slab in our DFT code, 3 runs (72 to 156 atoms): 42 to 1,392 s each on 16 vCPUs (AMD EPYC, Intel Xeon).", "r²SCAN+rVV10 single point of a slab in our DFT code (156 atoms): 1,116 s on 60 vCPUs (Intel Xeon).", "r²SCAN+rVV10 single point of a slab in our DFT code, 2 runs (72 to 84 atoms): 115 to 159 s each on 16 vCPUs (AMD EPYC, Intel Xeon)."]}